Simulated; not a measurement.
{"step": "Al(CH2CHCH2)Cl* → Al(CH2CHCH2)* + Cl*", "face": "NiAl(110)", "about": "Part of a network of reactions for the thermal atomic layer deposition of NiAl on itself. The slab was cut from the crystal at rev-vdW-DF2's lattice (a = 2.881 Å), and is 6.2 Å thick, with its lowest 50% of atoms held and Al and Ni outermost. In rev-vdW-DF2 it had the lowest surface energy of 8 endings of 5 low-index faces that aren't polar, each in its smallest cell, at chemical potentials midway between those of the film's equilibria with its two neighbouring solids. In rev-vdW-DF2's tests of this slab with Cl, CO and an adatom, a finer k-mesh than the energies' moved an energy of adsorption by up to 0.02 eV (1.2%), a wider cell (where the site was the same) by 0.01 eV (1.1%), and more held layers by 0.04 eV (2.9%), where the percentages are of those energies' mean size.", "method": "Plane-wave PAW DFT in our DFT code. rev-vdW-DF2 made the structures and vibrations, from starts that learned potentials proposed, and r²SCAN+rVV10, optB88-vdW and RPBE are single points on those structures. optB88-vdW is close kin to rev-vdW-DF2, so their agreement shows little, and RPBE has no dispersion, so it binds large fragments too weakly. A star marks what is adsorbed. Each fragment is alone in its cell on a clean face, where a film that grows is crowded and rough. Energies are electronic, with no zero-point energy unless they say so. The slab is Al32Ni32, with its lowest 32 atoms held, in a cell of 0.94 nm² by 25 Å, with a dipole correction. Its k-mesh is 2×2 shifted for structures and 3×3 for energies, which are extrapolated from a Gaussian smearing of 0.2 eV. Each energy had a search for lower electronic states. rev-vdW-DF2's also tested for a magnet, and the other methods have spin only where it found one. Wavenumbers are with the slab held still, so by the reduced mass the stretch of a bond to one of its atoms is too low, by up to about half where that atom is much the lighter. Reactants and products are each at their lowest found, and apart, from runs that aren't among those timed here. Atoms count as bonded within 1.22 times the sum of their covalent radii plus 0.1 Å, and hollows of different stacking aren't told apart.", "search": "The learned potential PET-MAD began 18 scans and 40 guesses with the bonds half made, and refined the lowest, which it also tried at 24 other places. Another learned potential climbed from 32 copies of the lowest tops. DFT tried 4 of the lowest paths, and a lower one may exist. Moves between sites and conformers are taken to be faster than the step. One calculator jumped between all these structures, which is the likely cause of any warning on its trajectory's energy.", "known_errors": ["Against 15 barriers of small molecules on Ru, Rh, Ir and NiAl, derived from measurements (three are those of functionals that match molecular beams, one of them RPBE), the mean absolute error was 0.41 eV (46% of the mean size) in rev-vdW-DF2, 0.50 (55%) in r²SCAN+rVV10, 0.35 (39%) in optB88-vdW and 0.16 (18%) in RPBE. On average rev-vdW-DF2 put the 7 from the gas 0.56 eV (77%) too low, the 5 splittings on the surface 0.29 eV (31%) too low and the 3 recombinations 0.28 eV (22%) too high. In rev-vdW-DF2, 29 differences between them of over 0.2 eV (0.87 on average) were 58% off, and 86% had the right sign. So rev-vdW-DF2 missed our pass mark (0.2 eV and 25%, with differences under 50% off and 85% right in sign). RPBE met it. Trends between faces are barely tested. No measured case had a halogen, a precursor or a large ligand, or was on Mo or a silicide.", "In all 26 whole reactions that were checked against tabulated enthalpies (of metal halides, carbonyls and RuO₄), all four methods put the way from the gaseous precursor to the film too far uphill, by a mean 1.6 to 1.9 eV a molecule (47% to 57% of the mean size). Their spread doesn't show this error, and how it's shared among the steps is unknown.", "A random 162 steps were searched again on PET-MAD alone, about three times as hard and from another seed. In rev-vdW-DF2 its top was over 0.1 eV lower (about 14% of a typical barrier) in 24, and that much higher in 11. Only 10 of the lower ones were converged saddles that lead to the products, and those were at most 0.5 eV lower.", "As a test of the program alone, VASP made r²SCAN+rVV10 single points on the same structures for 1099 steps of smaller fragments without spin. Its barriers differed from our DFT code's by a mean 0.004 eV (0.6% of their mean size), and by at most 0.03."], "outcome": "The top is a saddle that was converged on DFT's forces, with a negative curvature along its mode. DFT relaxations from its two sides gave the structures before and after it. Those could stop at 0.05 eV/Å, so either may be a shelf and no true minimum.", "top_above_the_reactants_eV": {"rev-vdW-DF2": 0.67, "r²SCAN+rVV10": 0.62, "optB88-vdW": 0.72, "RPBE": 0.67, "range": "0.10 eV, 15% of their mean size (0.10 eV without RPBE)"}, "reaction_energy_eV": {"rev-vdW-DF2": 0.56, "r²SCAN+rVV10": 0.47, "optB88-vdW": 0.6, "RPBE": 0.56, "range": "0.13 eV, 24% of their mean size (0.13 eV without RPBE)", "signs": "agree"}, "rates": {"about": "By transition-state theory, at kT/h over the highest in free energy of the top and the two sides, with no tunnelling, diffusion or count of equivalent paths. Where two fragments meet, a constant is per site, and is to be multiplied by both coverages. The adsorbate's atoms vibrate harmonically on a rigid slab, with imaginary modes and those under 50 cm⁻¹ raised to that, which understates the entropy of what is loosely bound.", "°C": [200, 300, 400], "forward": {"rev-vdW-DF2_zero_point_change_to_the_top_eV": -0.02, "rev-vdW-DF2_prefactor_over_the_top_at_300_°C_per_s": "7.3e+12", "log10_rate_constant_per_s": {"rev-vdW-DF2": [5.9, 7.1, 8.0], "r²SCAN+rVV10": [6.4, 7.6, 8.4], "optB88-vdW": [5.3, 6.7, 7.6], "RPBE": [5.8, 7.1, 8.0], "range": [1.1, 0.9, 0.8], "range_without_RPBE": [1.1, 0.9, 0.8]}}, "backward": {"rev-vdW-DF2_zero_point_change_to_the_top_eV": -0.01, "rev-vdW-DF2_prefactor_over_the_top_at_300_°C_per_s": "2.2e+12", "log10_rate_constant_per_s": {"rev-vdW-DF2": [11.2, 11.4, 11.5], "r²SCAN+rVV10": [10.8, 11.1, 11.3], "optB88-vdW": [11.1, 11.4, 11.5], "RPBE": [11.2, 11.4, 11.6], "range": [0.4, 0.3, 0.3], "range_without_RPBE": [0.4, 0.3, 0.2]}}}, "in_rev-vdW-DF2": {"apart": {"Al(CH2CHCH2)Cl*": "Al to 2 Al and 2 Ni; C to 1 Al", "Al(CH2CHCH2)*": "Al to 2 Al and 2 Ni", "Cl*": "Cl to 1 Al and 2 Ni"}, "along_the_path": {"before": {"eV_against_the_top_on_the_structures_mesh": -0.62, "parting_Al1–Cl10_Å": 2.26, "bonded": "Al to 2 Al and 2 Ni; Cl to 1 Al"}, "top": {"eV_against_the_top_on_the_structures_mesh": 0.0, "parting_Al1–Cl10_Å": 4.06, "bonded": "Al to 2 Al and 2 Ni; Cl to 2 Al and 2 Ni"}, "after": {"eV_against_the_top_on_the_structures_mesh": -0.13, "parting_Al1–Cl10_Å": 5.19, "bonded": "Al to 2 Al and 2 Ni; Cl to 1 Al and 1 Ni"}}, "at_the_top": {"bonds_to_the_slab_Å": {"Al1–Ni(s)": [2.35, 2.36], "Al1–Al(s)": [2.78, 2.81], "Cl10–Ni(s)": [2.46, 2.46], "Cl10–Al(s)": [2.73, 2.76]}, "own_bonds_Å": {"C2–C5": 1.35, "Al1–C7": 1.99, "C5–C7": 1.48}, "bader_charge_e": 0.19, "bader_charges_e": {"Al1": 1.52, "C2": -0.08, "C5": -0.07, "C7": -0.64, "Cl10": -0.66}, "work_function_eV": {"clean": 4.89, "with_it": 4.42}, "d_band_centre_of_the_bonded_atoms_when_clean_eV": -1.53, "largest_move_of_a_slab_atom_Å": 0.12, "wavenumbers_cm-1": "87i 29 58 79 82 97 149 165 170 217 262 406 570 644 694 867 916 960 978 995 1164 1281 1382 1411 1583 2969 3020 3035 3045 3131", "structure_Å": "Al1 0.00 0.00 1.79; C2 2.10 -2.02 3.32; H3 1.36 -2.82 3.28; H4 3.14 -2.29 3.17; C5 1.74 -0.74 3.59; H6 2.53 0.02 3.61; C7 0.35 -0.25 3.73; H8 0.26 0.68 4.30; H9 -0.35 -1.00 4.11; Cl10 -3.32 2.34 1.76; Al(s) -1.66 1.17 -0.11; Al(s) 1.76 -1.25 -0.02; Ni(s) 0.84 1.13 -0.10; Ni(s) -0.80 -1.18 -0.10; Al(s) -5.01 3.53 -0.03; Ni(s) -4.19 1.10 -0.18; Ni(s) -2.44 3.57 -0.18"}}, "run_times": ["a search for a fragment's poses with the learned potential PET-MAD (74 atoms): 723 s on 16 vCPUs (AMD EPYC).", "a search for a step's saddles with the learned potential PET-MAD (74 atoms): 816 s on 16 vCPUs (AMD EPYC).", "rev-vdW-DF2 search for a saddle and its ends in our DFT code, with the learned potential PET-MAD choosing the steps, 2 runs (74 atoms): 157 to 1,804 s each on 16 vCPUs (AMD EPYC).", "rev-vdW-DF2 relaxation of a slab in our DFT code (64 atoms): 23 s on 16 vCPUs (AMD EPYC).", "rev-vdW-DF2 single point on a slab in our DFT code, with a search for lower electronic states, 3 runs (64 to 74 atoms): 12 to 228 s each on 16 vCPUs (AMD EPYC).", "r²SCAN+rVV10 single point on a slab in our DFT code, with a search for lower electronic states, 2 runs (64 to 74 atoms): 68 to 144 s each on 16 vCPUs (AMD EPYC).", "optB88-vdW single point on a slab in our DFT code, with a search for lower electronic states, 2 runs (64 to 74 atoms): 25 to 55 s each on 16 vCPUs (AMD EPYC).", "RPBE single point on a slab in our DFT code, with a search for lower electronic states, 2 runs (64 to 74 atoms): 17 to 37 s each on 16 vCPUs (AMD EPYC).", "searches for saddles and their ends with a learned potential, and not DFT (74 atoms): 32 s on one shared H100.", "rev-vdW-DF2 force constants of an adsorbate by finite differences in our DFT code, 2 runs (74 atoms): 369 to 412 s each on 16 vCPUs (AMD EPYC)."]}